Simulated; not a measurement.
{"formula": "Sb2TeSe2", "space_group": "R3m", "property": "point defect", "of": {"defect": "interstitial Se"}, "method": {"name": "DD-RSH-CAM supercell at one k-point, with the atoms held where r²SCAN+rVV10 left them after a search in PBEsol, and corrected for its size", "program": "VASP 6.6.1, with our DFT code for the band gap and the permittivities, and pydefect 0.10.1 for the correction", "known_error": "This sort of defect wasn't checked systematically, but donors' levels deeper than 0.1 eV were 0.4 eV from measured ones on average, and anion vacancies' 0.2 eV."}, "notes": ["Charges from +2 to −2 were calculated, in a supercell of 50 atoms whose images lie 10.9 Å apart. There, at one mean-value k-point, away from Γ, VASP relaxed 17 defect structures with PBEsol, and then, with r²SCAN+rVV10, the best at each charge that the defect held. A relaxation stops, often at its first step in the second functional, once it is predicted to gain under 4 meV more in the first or 8 meV in the second, and that gain is counted. One that runs out of steps may have up to 50 meV left. The size correction (after Kumagai and Oba) uses a static permittivity of 21 to 189 by axis.", "Only its likeliest places were calculated, so a lower one may have been missed. Only the nearest neighbours are listed, so longer bonds may be left out.", "The remaining notes are on the crystal's structure and ground state.", "The ground state's two gaps alone don't show whether spin–orbit coupling has inverted the bands.", "Without spin–orbit coupling, a narrow gap in r²SCAN+rVV10 of a compound of Sb, Te, Hg or Tl can be too wide as well as too narrow.", "With spin–orbit coupling a gap in r²SCAN+rVV10 is usually too narrow, unless the bands are inverted, so it needn't be nearer the real one than the gap without."], "caution": "The crystal's structure or ground state is in some doubt; see the notes after the results.", "values": {"host_band_gap_eV": 0.61, "stable_charges": [0], "transition_levels": []}, "structure": {"cell": {"a": 4.116, "c": 29.679}, "sites": [["Sb", "3a", 0, 0, 0], ["Sb", "3a", 0, 0, 0.2097], ["Te", "3a", 0, 0, 0.3928], ["Se", "3a", 0, 0, 0.6041], ["Se", "3a", 0, 0, 0.8258]], "relaxed_in": "r²SCAN+rVV10", "starting_structure": "a calculated one from the Materials Project"}, "ground_state": {"method": "r²SCAN+rVV10", "program": "our DFT code", "energy_above_hull_meV_per_atom": 9, "magnetic_order": "none"}, "notes_on_the_results": {"notes": ["VASP then ran DD-RSH-CAM on two of the defect's structures and on the perfect cell, with the atoms held. Those are the states that were stable in r²SCAN or might become so, and the hybrid hasn't tested any other charge. The valence-band top is the perfect cell's highest level, moved by r²SCAN's step from its k-point to the true top, and the gap of 0.6 eV is DD-RSH-CAM's by our DFT code. These values leave out spin–orbit coupling, which narrows the ground state's gap by 0.33 eV. DD-RSH-CAM's share of exact exchange falls from 100% at short range to 4% at long range, which is the inverse of the crystal's electronic permittivity, and is half way between at 0.4 Å.", "The defect is neutral at every Fermi level, with no level found in the gap. No positive state was found to be stable in the gap (though the crossing (+2/0) lies only 0.09 eV inside the valence band). No negative state was found to be stable in the gap.", "Counting from the valence-band top, the study from r²SCAN+rVV10's energies, in HSE06's gap of 0.6 eV, has no level in the gap.", "At a charge of 0, it has 1 Se at 2.34 Å and 1 Sb at 2.62 Å, and one Se atom has moved 1.0 Å away from it.", "The remaining notes are on the crystal's structure and ground state.", "Learned potentials relaxed some other structures of this formula and put them higher, and DFT didn't calculate them, so one may still be lower."]}, "run_times": {"this_property": ["Our DFT code, r²SCAN DFPT permittivity and Born charges with their ground state (5 atoms, 338 k-points, 3,267-point k-mesh for the density and further k-points of its own for the field's response): 53 s on 16 vCPUs (AMD EPYC).", "Our DFT code, RPA@r²SCAN dielectric matrix at one q-point with its ground state (5 atoms, 4 k-points, 1,303 empty bands, 150 eV screening cutoff): 13 s on 16 vCPUs (AMD EPYC).", "Our DFT code, DD-RSH-CAM single point (5 atoms, 121 k-points): 40 s on 16 vCPUs (AMD EPYC).", "Our DFT code, DD-RSH-CAM's screened stand-in single point with band energies (5 atoms, 121 k-points, bands at 7 k-points): 2.1 min on 16 vCPUs (AMD EPYC).", "Our DFT code, r²SCAN single point, 2 runs (5 atoms): 7 s (100 k-points) and 10 s (338 k-points) on 4 vCPUs (AMD EPYC).", "Our DFT code, r²SCAN single point with band energies, 4 runs (5 atoms): from 7 s (144 k-points, bands at 4 k-points) to 17 s (200 k-points, bands at 104 k-points) on 4 vCPUs (AMD EPYC), summing to 45 s.", "Our DFT code, HSE06 single point with band energies (5 atoms, 121 k-points, bands at 8 k-points): 1.9 min on 16 vCPUs (AMD EPYC).", "Our DFT code, r²SCAN DFPT Γ-point phonons, permittivity and Born charges with their ground state (5 atoms, 338 k-points, 3,267-point k-mesh for the density and further k-points of its own for the field's response): 74 s on 16 vCPUs (AMD EPYC).", "pydefect, finite-size charge corrections, 16 runs: 2 to 5 s each on 4 vCPUs, summing to 55 s.", "Its runs, timed or not, include those on the perfect crystal, and the semilocal search for the defect's structures."]}}